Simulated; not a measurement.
{"material": "amorphous SiO₂/largely crystalline HfO₂ with an oxide layer of Rb, at 10.9×10¹⁴ cations/cm²", "family": "thinner and thicker dipole layers between amorphous silica and largely crystalline hafnia", "design": {"dopant": "Rb", "codopant": null, "share": 50, "cations": 12}, "added_cations_1e14_per_cm2": {"Rb": 10.88}, "method": "Learned potentials made this structure. NEP89 quenched the two films, and PET-MAD relaxed them, and then, with every mass set to 25 u, melted the middle of the stack at 5000 K, held it at 3200 K for 4.5 ps, cooled it to 1400 K in 9 ps and then to 100 K, and relaxed it. r²SCAN at 500 eV (PAW, Γ point, dipole correction) then relaxed it for up to 12 steps, towards 0.12 eV/Å. Atoms tagged 0 stayed where the potentials put them, and those tagged 2 moved as one body. The undoped stacks' and crystalline oxides' values were calculated beforehand in the DFT code, with the same PAW files. A threshold shift is the vacuum step of a blank, which is the same stack with a layer of HfO₂, less this stack's. The blank's layer has as many cations as this one. What HSE06 adds to the blank is taken from a blank with eight. No cell was tested for whether bonds still join the silica to the hafnia.", "check_against_measurements": "At this dose the method failed its check. With La, Al and Y, mean shifts from the blank were 0.37 V off, where predicting no shift gives 0.29, though the three came out in the measured order. From the stack with no layer, which wasn't the check's zero, they were 0.20 V off. The measured values were interpolated or scaled from other doses, and the other elements and quantities are unchecked at this one. No measured shift was compared for Rb.", "limits": "There is no silicon channel, gate metal or fixed charge, and the layer was put at the interface by hand. The potentials have no explicit long-range electrostatics. PET-MAD's energies favour large dipoles more than r²SCAN's do, so it probably exaggerates differences between layers. The slab's free faces can set its gap. The melt's height is fixed by an assumed volume for each oxide, which the added thickness mostly repeats.", "note": "This is one small glass. Its step scatters from glass to glass by 0.6 to 1.2 V, depending on the layer, so only the mean of many is a prediction. A state's shares are as the DFT code divides it among the atoms, and another division would give other shares.", "zero_of_the_shifts": "The blank only adds HfO₂ to HfO₂, which should shift nothing, yet its vacuum step lies 0.41 ± 0.05 V from that of the stack with no layer, for an unknown cause. So the zero of these shifts is unsure by about that much, and those from the blank were mostly more negative than the measured ones.", "threshold_shift_of_all_cells_V": {"mean": -2.973, "standard_error": 0.124, "cells": 98, "mean_from_the_stack_with_no_layer": -2.576}, "r2SCAN": {"vacuum_step_hafnia_less_silica_eV": 0.644, "slab_gap_eV": 2.906, "highest_filled_state_shares": {"O": 0.95, "Si": 0.0, "Hf": 0.03, "Rb": 0.02}, "lowest_empty_state_shares": {"O": 0.62, "Si": 0.18, "Hf": 0.01, "Rb": 0.19}, "threshold_shift_V": -2.715, "largest_force_left_eV_per_angstrom": 1.618, "dopants": {"Rb": {"effective_coordination_number": 5.09, "oxygen_bond_angstrom": 2.901, "share_of_its_oxygens_on_Si": 0.5, "share_of_its_oxygens_on_Hf": 0.55}}, "Si_O_Si_bridges": 45, "oxygens_on_one_Si": 6, "O_O_bonds": 0}, "structure_from_the_learned_potentials": {"cell_angstrom": [10.5, 10.5, 31.0], "elements": "O O O Si O O Si Si O O O O O O Si O O Si Si O O O Si O O Si Si Si Si O O O Si Si O O O O O O O O O Si O Si O O O O O O Si Si Si O Si O Si O Si O O Si O Si Si O O O O O O O Hf Hf O O O Hf O O O Hf O Hf Hf O O O O Hf O Hf O O Hf O Hf O Hf O O Hf O Hf O O O O O O Hf O O O O Hf Hf Hf O O O O O Hf O Hf O O O Hf Hf Hf O O Hf O Hf O O O O O Rb Rb O O Rb Rb O Rb Rb Rb Rb Rb O O Rb O Rb Rb", "tags": "010101000100110001111001111100000010100001110011001100111000000011110011212111122111122221111111211112222122122221112211222111121211211221221121111111111111111111", "positions_angstrom": [[1.491, 1.993, 8.83], [1.779, 4.092, 10.242], [9.067, 2.102, 5.325], [4.798, 10.061, 13.258], [9.126, 8.83, 7.482], [3.11, 6.307, 12.242], [10.117, 4.784, 8.206], [3.852, 3.66, 6.494], [1.049, 8.034, 7.549], [4.849, 7.889, 10.568], [8.272, 7.332, 5.482], [5.706, 0.946, 8.052], [7.474, 2.142, 9.806], [0.624, 10.127, 8.446], [5.2, 6.271, 7.108], [8.322, 10.027, 5.287], [3.523, 3.583, 8.054], [0.992, 0.631, 9.611], [1.838, 5.746, 13.186], [0.561, 5.361, 12.167], [7.62, 10.072, 9.734], [2.605, 4.09, 5.581], [10.39, 8.672, 8.485], [2.237, 0.155, 10.531], [7.391, 4.044, 11.722], [8.109, 2.709, 11.265], [7.909, 0.026, 13.178], [0.311, 4.322, 10.954], [1.323, 4.971, 5.956], [8.034, 4.657, 5.678], [4.728, 7.453, 6.102], [4.507, 6.543, 8.556], [7.152, 0.854, 8.803], [3.943, 8.838, 6.398], [2.534, 7.841, 10.239], [4.949, 4.838, 6.404], [9.97, 5.074, 9.763], [9.481, 3.463, 7.502], [6.614, 1.457, 5.606], [8.233, 0.871, 7.584], [0.058, 4.29, 5.216], [2.191, 1.723, 12.647], [2.195, 4.388, 13.952], [3.827, 7.879, 9.223], [1.112, 4.947, 7.584], [1.286, 8.006, 5.936], [10.081, 0.592, 10.478], [3.628, 2.327, 10.353], [4.82, 10.1, 5.971], [6.773, 6.34, 7.369], [9.797, 3.092, 11.297], [9.766, 8.476, 9.964], [9.26, 3.594, 5.885], [5.319, 1.043, 6.461], [2.615, 3.035, 9.307], [3.815, 8.75, 12.804], [3.093, 1.205, 11.49], [9.29, 6.03, 7.567], [9.034, 8.709, 5.858], [0.013, 8.662, 5.208], [8.076, 6.075, 6.485], [2.578, 8.879, 5.548], [1.52, 6.485, 5.459], [8.101, 0.973, 5.961], [6.412, 9.84, 13.167], [3.53, 7.742, 11.6], [9.022, 9.855, 10.589], [8.711, 9.491, 12.114], [3.565, 8.89, 7.977], [4.25, 2.17, 6.065], [4.512, 0.596, 12.005], [7.937, 1.479, 12.342], [6.919, 5.44, 25.085], [7.285, 4.336, 21.872], [4.207, 5.677, 25.185], [2.022, 10.123, 19.66], [7.38, 1.026, 19.488], [9.635, 3.504, 20.891], [2.468, 0.131, 17.774], [4.324, 1.774, 25.225], [8.231, 0.325, 25.227], [2.708, 1.439, 20.357], [1.532, 3.536, 19.324], [6.717, 9.573, 20.025], [0.07, 5.51, 16.693], [6.988, 7.367, 24.399], [1.425, 3.633, 23.616], [5.285, 7.39, 25.618], [0.005, 3.557, 25.204], [6.495, 9.243, 18.175], [5.166, 2.844, 21.539], [5.101, 4.43, 17.673], [2.692, 7.019, 22.29], [2.074, 2.137, 17.99], [8.178, 1.58, 22.806], [0.596, 8.751, 19.646], [9.581, 9.148, 25.02], [10.476, 7.039, 21.818], [9.171, 5.361, 21.59], [4.282, 5.18, 19.95], [6.993, 2.189, 20.999], [8.047, 8.125, 25.792], [8.334, 6.25, 23.254], [9.197, 5.177, 24.779], [5.714, 2.024, 23.792], [0.702, 2.279, 20.783], [2.738, 2.184, 24.143], [4.917, 5.464, 23.37], [0.936, 10.46, 21.645], [2.353, 5.09, 24.622], [3.002, 0.066, 25.384], [8.506, 9.081, 23.31], [6.409, 3.946, 23.637], [2.089, 3.653, 21.747], [3.386, 9.624, 23.045], [8.523, 8.994, 20.278], [10.28, 6.837, 25.265], [4.196, 9.004, 24.854], [4.15, 8.172, 21.787], [1.721, 5.008, 15.924], [4.654, 3.724, 25.699], [5.515, 0.085, 25.345], [8.042, 3.364, 24.683], [3.405, 5.358, 16.914], [6.476, 3.71, 19.355], [6.32, 5.666, 20.073], [3.966, 2.794, 18.368], [9.408, 1.869, 24.562], [6.036, 3.727, 16.18], [0.229, 0.419, 25.172], [3.591, 8.975, 20.108], [3.664, 3.34, 20.436], [6.851, 0.184, 23.719], [10.08, 8.886, 21.388], [6.232, 0.297, 21.678], [2.9, 7.417, 25.08], [1.71, 0.288, 23.651], [6.16, 6.086, 18.153], [1.317, 6.895, 23.873], [5.822, 8.838, 23.452], [0.377, 1.938, 23.03], [0.049, 5.079, 23.226], [0.859, 8.864, 23.988], [8.35, 6.008, 19.972], [1.719, 6.253, 19.563], [9.053, 0.075, 17.492], [4.303, 10.449, 14.692], [1.49, 6.732, 14.394], [0.053, 2.268, 13.961], [7.811, 4.711, 14.484], [8.63, 0.184, 14.564], [5.698, 0.947, 16.93], [4.306, 8.105, 17.272], [8.993, 3.718, 18.121], [8.687, 7.353, 17.731], [4.993, 4.597, 10.789], [1.564, 2.977, 16.293], [5.893, 7.603, 20.87], [7.664, 6.733, 10.495], [0.425, 1.227, 19.082], [4.15, 2.679, 14.385], [1.655, 9.554, 14.694]]}, "structure_after_r2SCAN": {"cell_angstrom": [10.5, 10.5, 31.0], "elements": "O O O Si O O Si Si O O O O O O Si O O Si Si O O O Si O O Si Si Si Si O O O Si Si O O O O O O O O O Si O Si O O O O O O Si Si Si O Si O Si O Si O O Si O Si Si O O O O O O O Hf Hf O O O Hf O O O Hf O Hf Hf O O O O Hf O Hf O O Hf O Hf O Hf O O Hf O Hf O O O O O O Hf O O O O Hf Hf Hf O O O O O Hf O Hf O O O Hf Hf Hf O O Hf O Hf O O O O O Rb Rb O O Rb Rb O Rb Rb Rb Rb Rb O O Rb O Rb Rb", "tags": "010101000100110001111001111100000010100001110011001100111000000011110011212111122111122221111111211112222122122221112211222111121211211221221121111111111111111111", "positions_angstrom": [[1.491, 1.993, 8.83], [1.739, 4.136, 10.174], [9.067, 2.102, 5.325], [4.642, 10.154, 13.352], [9.126, 8.83, 7.482], [3.033, 6.409, 12.253], [10.117, 4.784, 8.206], [3.852, 3.66, 6.494], [1.049, 8.034, 7.549], [4.817, 7.927, 10.566], [8.272, 7.332, 5.482], [5.706, 0.946, 8.052], [7.474, 2.146, 9.755], [0.678, 10.1, 8.508], [5.2, 6.271, 7.108], [8.322, 10.027, 5.287], [3.523, 3.583, 8.054], [0.944, 0.664, 9.65], [1.725, 5.848, 13.154], [0.536, 5.319, 12.142], [7.556, 10.047, 9.704], [2.605, 4.09, 5.581], [10.39, 8.672, 8.485], [2.117, 0.275, 10.695], [7.314, 4.07, 11.656], [8.043, 2.747, 11.219], [7.78, 0.074, 13.123], [0.29, 4.289, 10.936], [1.323, 4.971, 5.956], [8.034, 4.657, 5.678], [4.728, 7.453, 6.102], [4.507, 6.543, 8.556], [7.152, 0.854, 8.803], [3.943, 8.838, 6.398], [2.508, 7.89, 10.2], [4.949, 4.838, 6.404], [9.942, 5.071, 9.754], [9.481, 3.463, 7.502], [6.614, 1.457, 5.606], [8.233, 0.871, 7.584], [0.058, 4.29, 5.216], [1.952, 2.124, 12.544], [2.151, 4.646, 14.086], [3.824, 7.874, 9.218], [1.112, 4.947, 7.584], [1.286, 8.006, 5.936], [9.99, 0.577, 10.433], [3.599, 2.39, 10.414], [4.82, 10.1, 5.971], [6.773, 6.34, 7.369], [9.737, 3.08, 11.233], [9.712, 8.46, 9.945], [9.26, 3.594, 5.885], [5.319, 1.043, 6.461], [2.62, 3.066, 9.318], [3.739, 8.889, 12.722], [2.916, 1.421, 11.584], [9.29, 6.03, 7.567], [9.034, 8.709, 5.858], [0.013, 8.662, 5.208], [8.076, 6.075, 6.485], [2.578, 8.879, 5.548], [1.52, 6.485, 5.459], [8.101, 0.973, 5.961], [6.257, 9.958, 13.123], [3.481, 7.813, 11.58], [8.951, 9.825, 10.57], [8.59, 9.512, 12.095], [3.565, 8.89, 7.977], [4.25, 2.17, 6.065], [4.242, 0.872, 12.32], [7.842, 1.504, 12.278], [6.472, 5.993, 25.097], [6.798, 4.882, 21.849], [3.76, 6.23, 25.197], [1.572, 10.67, 19.654], [6.988, 1.551, 19.523], [9.158, 4.027, 20.931], [1.96, 0.69, 17.741], [3.877, 2.327, 25.236], [7.784, 0.878, 25.239], [2.246, 2.018, 20.261], [1.014, 4.117, 19.338], [6.302, 10.07, 20.082], [-0.381, 6.154, 16.58], [6.542, 7.92, 24.41], [0.978, 4.186, 23.628], [4.839, 7.943, 25.63], [-0.442, 4.11, 25.216], [6.121, 9.743, 18.227], [4.704, 3.345, 21.465], [4.597, 4.96, 17.586], [2.248, 7.593, 22.292], [1.533, 2.698, 18.043], [7.725, 2.133, 22.808], [0.137, 9.313, 19.659], [9.135, 9.7, 25.032], [10.025, 7.575, 21.807], [8.695, 5.902, 21.611], [3.848, 5.728, 19.888], [6.553, 2.708, 21.025], [7.601, 8.678, 25.803], [7.887, 6.803, 23.266], [8.75, 5.73, 24.79], [5.268, 2.576, 23.803], [0.232, 2.824, 20.836], [2.291, 2.736, 24.154], [4.471, 6.017, 23.382], [0.513, 11.037, 21.633], [1.906, 5.642, 24.634], [2.555, 0.619, 25.396], [8.06, 9.634, 23.321], [5.962, 4.498, 23.648], [1.65, 4.166, 21.753], [2.935, 10.18, 23.045], [8.096, 9.496, 20.349], [9.834, 7.39, 25.276], [3.75, 9.557, 24.866], [3.712, 8.732, 21.793], [1.278, 5.496, 15.906], [4.208, 4.277, 25.711], [5.068, 0.638, 25.356], [7.595, 3.917, 24.695], [2.876, 5.946, 16.943], [5.999, 4.238, 19.242], [5.883, 6.184, 19.973], [3.446, 3.371, 18.302], [8.962, 2.422, 24.573], [5.382, 4.22, 16.016], [-0.217, 0.972, 25.184], [3.132, 9.523, 20.102], [3.202, 3.901, 20.407], [6.404, 0.737, 23.73], [9.668, 9.43, 21.431], [5.783, 0.828, 21.68], [2.454, 7.97, 25.092], [1.264, 0.84, 23.663], [5.765, 6.587, 18.023], [0.87, 7.447, 23.885], [5.375, 9.391, 23.463], [-0.076, 2.489, 23.042], [-0.408, 5.619, 23.219], [0.412, 9.416, 23.999], [7.912, 6.517, 19.955], [1.322, 6.842, 19.564], [8.649, 0.632, 17.527], [4.182, 10.363, 14.828], [1.165, 6.902, 14.203], [-0.328, 2.525, 13.973], [7.37, 5.838, 15.071], [8.511, 0.208, 14.505], [5.382, 1.564, 17.249], [3.911, 8.678, 17.244], [8.659, 4.313, 18.205], [8.426, 7.99, 17.892], [4.734, 4.103, 12.303], [0.934, 3.504, 16.335], [5.446, 8.133, 20.829], [7.429, 6.582, 10.457], [-0.068, 1.783, 19.127], [3.222, 2.427, 15.006], [1.114, 9.565, 14.734]]}, "run_times": ["melt and quench of 2 cells with the learned potential PET-MAD, 64 runs (162 atoms): 3,650 to 7,437 s each on 4 vCPUs (AMD EPYC).", "r²SCAN relaxation, 106 runs (162 atoms): 187 to 972 s each on 16 vCPUs (AMD EPYC, Intel Xeon).", "HSE06 single point, 4 runs (162 atoms): 448 to 1,031 s each on 16 vCPUs (AMD EPYC, Intel Xeon).", "r²SCAN relaxation (162 atoms): 435 s on 16 vCPUs (AMD EPYC)."]}